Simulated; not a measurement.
{"series": "Exchange of hydroxide, oxide or water for H₂O₂, to give Mo(VI) with n × peroxide, at a net charge of −1", "what_changes": "the number of ligands, n", "about": "These values are gathered from the members' own records, and the series may have further members that aren't given here. A pair of members is compared in the methods that have both. The methods disagree on it if two put it in opposite orders, each by more than any stated margin, and it's otherwise too close to tell if one is within that margin. Signs are counted likewise. A percentage is null where the mean size is within the margin. Agreement between methods doesn't show that they're right.", "quantities": [{"quantity": "log₁₀ K of exchange, with 12 outer waters", "methods_and_checks": ["Single points in def2-TZVPD and SMD water, with any CCSD(T) in a local approximation (DLPNO) and near its basis limit, on B3LYP-D4's structures and vibrations of the lowest forms that a learned potential proposed, at 25 °C. Any CCSD(T) has ωB97M-V's outer waters. All methods share their arrangements, which scatter by about 6 kJ/mol a solute, so small differences between members may be chance. We found too few measured constants of this sort to check it. As a rough guide, this is the check of our binding constants. Against 553 binding constants that were measured, or follow from measured constants, ωB97M-V's values with 12 outer waters were 2.5 powers of ten off on average (50% of their mean size), with a mean error of +1.8.", {"for": ["n = 1"], "about": "The local approximation can err more for a metal's oxo ions than for other species. On seven such reactions it was within 0.04 eV of canonical CCSD(T) for four, and off by 1.0, 2.2 and 2.3 powers of ten for the rest, the last being for HMnO₄'s pKa with no outer waters, which it puts at −2.0 against the canonical −4.3 (about 50% off)."}], "members": [{"member": "n = 1", "note": "[MoO₃(OH)]⁻ + H₂O₂ ⇌ [MoO₂(O₂)(OH)]⁻ + H₂O.", "ωB97M-V": 3.0, "PBE0-D3(BJ)": 2.7, "r²SCAN-D4": 2.9, "CCSD(T)": 3.7}, {"member": "n = 2", "note": "[MoO₂(O₂)(OH)]⁻ + H₂O₂ ⇌ [MoO(O₂)₂(OH)(H₂O)]⁻.", "ωB97M-V": 5.3, "PBE0-D3(BJ)": 2.4, "r²SCAN-D4": 5.4}, {"member": "n = 3", "note": "[MoO(O₂)₂(OH)(H₂O)]⁻ + H₂O₂ ⇌ [MoO(HO₂)(O₂)₂(H₂O)]⁻ + H₂O.", "ωB97M-V": 1.8, "PBE0-D3(BJ)": 2.1, "r²SCAN-D4": 2.7}], "agreement": {"margin": 0.5, "all methods": {"on_each_member's_sign": {"agree": 3, "disagree": 0}, "on_each_pair's_order": {"agree": 0, "disagree": 0, "too_close_to_tell": 3}}, "PBE0-D3(BJ) against ωB97M-V": {"on_each_member's_sign": {"agree": 3, "disagree": 0}, "on_each_pair's_order": {"agree": 1, "disagree": 0, "too_close_to_tell": 2}, "mean_difference": -0.967, "mean_absolute_difference_as_percent_of_the_mean_size": 34.7, "mean_absolute_difference_in_changes_between_members_as_percent_of_their_mean_size": 91.4}, "r²SCAN-D4 against ωB97M-V": {"on_each_member's_sign": {"agree": 3, "disagree": 0}, "on_each_pair's_order": {"agree": 2, "disagree": 0, "too_close_to_tell": 1}, "mean_difference": 0.3, "mean_absolute_difference_as_percent_of_the_mean_size": 10.9, "mean_absolute_difference_in_changes_between_members_as_percent_of_their_mean_size": 28.6}}}, {"quantity": "log₁₀ K of exchange, with no outer waters", "methods_and_checks": ["Single points in def2-TZVPD and SMD water, with any CCSD(T) in a local approximation (DLPNO) and near its basis limit, on B3LYP-D4's structures and vibrations of the lowest forms that a learned potential proposed, at 25 °C. Each species' form was chosen by ωB97M-V, allowing for outer waters, and so needn't be its lowest without them, or in another method. We found too few measured constants of this sort to check it. As a rough guide, this is the check of our binding constants. Against 553 binding constants that were measured, or follow from measured constants, ωB97M-V's values with no outer waters were 9.3 powers of ten off on average (185% of their mean size), with a mean error of +9.3.", "The local approximation can err more for a metal's oxo ions than for other species. On seven such reactions it was within 0.04 eV of canonical CCSD(T) for four, and off by 1.0, 2.2 and 2.3 powers of ten for the rest, the last being for HMnO₄'s pKa with no outer waters, which it puts at −2.0 against the canonical −4.3 (about 50% off)."], "members": [{"member": "n = 1", "note": "[MoO₃(OH)]⁻ + H₂O₂ ⇌ [MoO₂(O₂)(OH)]⁻ + H₂O.", "ωB97M-V": 3.9, "PBE0-D3(BJ)": 3.9, "r²SCAN-D4": 5.6, "LC-ωPBE-D3(BJ)": 3.7, "CCSD(T)": 4.6}, {"member": "n = 2", "note": "[MoO₂(O₂)(OH)]⁻ + H₂O₂ ⇌ [MoO(O₂)₂(OH)]⁻ + H₂O.", "ωB97M-V": 4.5, "PBE0-D3(BJ)": 4.6, "r²SCAN-D4": 6.3, "LC-ωPBE-D3(BJ)": 4.6, "CCSD(T)": 5.4}, {"member": "n = 3", "note": "[MoO(O₂)₂(OH)]⁻ + H₂O₂ ⇌ [MoO(HO₂)(O₂)₂(H₂O)]⁻.", "ωB97M-V": -1.2, "PBE0-D3(BJ)": -2.1, "r²SCAN-D4": 0.3, "LC-ωPBE-D3(BJ)": -2.4, "CCSD(T)": -1.1}], "agreement": {"margin": 0.5, "all methods": {"on_each_member's_sign": {"agree": 2, "disagree": 0, "too_close_to_tell": 1}, "on_each_pair's_order": {"agree": 3, "disagree": 0}}, "PBE0-D3(BJ) against ωB97M-V": {"on_each_member's_sign": {"agree": 3, "disagree": 0}, "on_each_pair's_order": {"agree": 3, "disagree": 0}, "mean_difference": -0.267, "mean_absolute_difference_as_percent_of_the_mean_size": 10.4, "mean_absolute_difference_in_changes_between_members_as_percent_of_their_mean_size": 17.5}, "r²SCAN-D4 against ωB97M-V": {"on_each_member's_sign": {"agree": 2, "disagree": 0, "too_close_to_tell": 1}, "on_each_pair's_order": {"agree": 3, "disagree": 0}, "mean_difference": 1.67, "mean_absolute_difference_as_percent_of_the_mean_size": 52.1, "mean_absolute_difference_in_changes_between_members_as_percent_of_their_mean_size": 5.3}, "LC-ωPBE-D3(BJ) against ωB97M-V": {"on_each_member's_sign": {"agree": 3, "disagree": 0}, "on_each_pair's_order": {"agree": 3, "disagree": 0}, "mean_difference": -0.433, "mean_absolute_difference_as_percent_of_the_mean_size": 15.6, "mean_absolute_difference_in_changes_between_members_as_percent_of_their_mean_size": 22.8}, "CCSD(T) against ωB97M-V": {"on_each_member's_sign": {"agree": 3, "disagree": 0}, "on_each_pair's_order": {"agree": 3, "disagree": 0}, "mean_difference": 0.567, "mean_absolute_difference_as_percent_of_the_mean_size": 17.7, "mean_absolute_difference_in_changes_between_members_as_percent_of_their_mean_size": 14.0}}}, {"quantity": "the product's shortest bond from the centre to that ligand, in Å", "methods_and_checks": ["B3LYP-D4 in C-PCM water, with no outer waters. Each species' form was chosen by ωB97M-V, allowing for outer waters, and so needn't be its lowest without them, or in another method."], "members": [{"member": "n = 1", "note": "In [MoO₂(O₂)(OH)]⁻.", "B3LYP-D4": 1.931}, {"member": "n = 2", "note": "In [MoO(O₂)₂(OH)]⁻.", "B3LYP-D4": 1.944}, {"member": "n = 3", "note": "In [MoO(HO₂)(O₂)₂(H₂O)]⁻.", "B3LYP-D4": 1.946}]}]}